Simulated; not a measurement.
{"formula": "CaFe3O(PO4)3", "space_group": "P2_1/m", "property": "vacancy", "of": {"defect": "O vacancy", "site": ["O", "2e", 0.1236, 0.25, 0.093], "charge": 0}, "method": {"name": "r²SCAN+U (U = 2.5 eV on Fe) supercell, relaxed in a fixed cell", "program": "dft", "known_error": ""}, "notes": ["It is in a ferrimagnetic supercell of 80 atoms that repeats every 9.9 Å.", "With a U, the energy of elemental O has a shift that is fitted to measured formation enthalpies.", "In the compound the chemical potential of O is at most its element's, and wherever it is lower, the vacancy costs less by as much.", "Only the neutral defect was calculated, though in a crystal with a gap a charged one may cost less.", "An element's sites are numbered in the order in which the structure lists them.", "The remaining notes are on the crystal's structure and ground state.", "In our tests on oxides, the gap in r²SCAN with a U missed measured ones by 0.5 eV on average, and was about as often too wide as too narrow.", "r²SCAN+U can choose the wrong magnetic order, or give one to a crystal that really has none."], "caution": "Some of these results are doubtful; see the notes after them.", "structure": {"cell": {"a": 7.563, "b": 6.343, "c": 10.166, "beta": 99.98}, "sites": [["Ca", "2e", 0.3407, 0.25, 0.8043], ["Fe", "2a", 0, 0, 0], ["Fe", "2e", 0.3504, 0.25, 0.2016], ["Fe", "2e", 0.7862, 0.25, 0.436], ["P", "2e", 0.217, 0.25, 0.4895], ["P", "2e", 0.6824, 0.25, 0.1124], ["P", "2e", 0.7359, 0.25, 0.7613], ["O", "2e", 0.0257, 0.25, 0.4085], ["O", "2e", 0.1236, 0.25, 0.093], ["O", "2e", 0.3502, 0.25, 0.3938], ["O", "2e", 0.4928, 0.25, 0.0306], ["O", "2e", 0.6387, 0.25, 0.2562], ["O", "2e", 0.7874, 0.25, 0.6238], ["O", "2e", 0.9132, 0.25, 0.8669], ["O", "4f", 0.211, 0.549, 0.9055], ["O", "4f", 0.2479, 0.0606, 0.5865], ["O", "4f", 0.3797, 0.5616, 0.213]], "relaxed_in": "r²SCAN+U (U = 2.5 eV on Fe)", "starting_structure": "a measured one from the Crystallography Open Database"}, "values": {"formation_energy_with_its_atom_put_in_its_element_eV": 3.21, "element_as": "O₂'s fitted energy", "change_of_net_moment_muB": 0.0}, "ground_state": {"method": "r²SCAN+U", "program": "dft", "energy_above_hull_meV_per_atom": 0, "magnetic_order": "ferrimagnetic", "kind_of_order_is_decided_in_this_method": false}, "notes_on_the_results": {"notes": ["Those differ slightly, which adds to the error of any difference between the runs, and can by itself fail a check.", "Of the sites that DFT relaxed, the cheapest is O2.", "Relaxing moves the nearest atoms: 3 Fe by 0.22 to 0.36 Å outwards.", "The crystal's gap in r²SCAN+U is 2.34 eV, and the vacancy leaves 1.0 electrons in it, about 0.5 eV above the valence band, and 2.0 electrons in it, about 1.3 eV above the valence band. Further filled levels lie up to about 0.1 eV above the valence band.", "Taken as a simple anion's, the vacancy frees two electrons. A U can hold them on single atoms, so relaxations were started with them on chosen atoms, and with none chosen. In the lowest, they go mainly to 1 Fe at 1.9 Å and 1 Fe at 2.0 Å from the empty site. The moment within those atoms' spheres is 3.3 to 3.4 μB, against 3.9 to 4.0 in the crystal. Of the three starts, two ended in that state. The start with none chosen ended with them partly on 1 Fe at 1.9 Å and 2 Fe at 2.0 Å, 0.22 eV higher. Other placements may be lower.", "A learned potential (PET-OMat) gave DFT its first guess. It also pushed the atoms around this vacancy to look for other minima, and the lowest that it reached in that way led DFT to a higher form. Also relaxed: O2 from a pushed guess, 0.02 eV higher (its largest move is O's 0.37 Å and its highest filled level lies about 1.4 eV above the valence band). Further sites were relaxed only with that potential, which puts O3, O5, O9 and 5 more higher, though it can misrank them, but can't rule out O1.", "The remaining notes are on the crystal's structure and ground state.", "The magnetic order is undecided, since the lowest states are too close to rank with confidence."]}, "run_times": {"this_property": ["The learned potential PET-OMat, relaxations of a supercell with a vacancy (79 atoms, 10 defect positions): 2.3 min on 16 vCPUs (AMD EPYC).", "r²SCAN+U relaxation in a fixed cell, 7 runs (9 k-points, spin-polarised): from 78 s (80 atoms, 6 steps) to 7.4 min (79 atoms, 22 steps) on 16 vCPUs (AMD EPYC), summing to 28 min.", "r²SCAN+U single point, 4 runs (spin-polarised): from 12 s (40 atoms, 18 k-points) to 97 s (79 atoms, 18 k-points) on 16 vCPUs (AMD EPYC), summing to 3.5 min.", "r²SCAN+U relaxation in a fixed cell, with its SCF unconverged (79 atoms, 9 k-points, spin-polarised): 11 min on 16 vCPUs (AMD EPYC).", "r²SCAN+U relaxation in a fixed cell (79 atoms, 9 k-points, spin-polarised, 9 steps): 46 min on 32 vCPUs (AMD EPYC).", "Together these used 36 vCPU-hours.", "Its runs, timed or not, include those on the perfect crystal, but not any shared ones behind its element's energy."]}}